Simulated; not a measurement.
{"formula": "Cs2CrCl2F4", "space_group": "I4/mmm", "property": "band gap", "method": {"name": "HSE06, without phonons or spin–orbit coupling", "program": "dft", "known_error": "In our tests on 44 magnetic insulators of 3d metals, HSE06 missed the measured gap, mostly an edge of absorption, by 0.7 eV on average, and was usually too wide."}, "notes": ["The least direct gap is taken within one spin.", "Coordinates of k are in the reciprocal axes of the conventional cell.", "The remaining notes are on the crystal's structure and ground state.", "r²SCAN+U+rVV10 can choose the wrong magnetic order, or give one to a crystal that really has none."], "caution": "The crystal's structure or ground state is in some doubt; see the notes after the results.", "structure": {"cell": {"a": 6.891, "c": 8.261}, "sites": [["Cs", "4d", 0, 0.5, 0.25], ["Cr", "2a", 0, 0, 0], ["Cl", "4e", 0, 0, 0.2824], ["F", "8h", 0.1857, 0.1857, 0]], "relaxed_in": "r²SCAN+U+rVV10 (U = 1 eV on Cr)", "starting_structure": "a calculated one, made by putting other elements into a structure from the Materials Project or the Crystallography Open Database and relaxing it with the learned potential PET-OMat"}, "values": {"band_gap_eV": 2.39, "gap_type": "indirect", "valence_top_at": "Γ", "conduction_bottom_at": "zone-boundary point k = (0, 0, 1)", "least_direct_gap_eV": 2.45, "least_direct_gap_at": "zone-boundary point k = (0, 0, 1)", "sizes_of_the_largest_moments_within_atomic_spheres_μB": {"Cr": 1.64}}, "ground_state": {"method": "r²SCAN+U+rVV10", "program": "dft", "energy_above_hull_meV_per_atom": 51, "band_gap_eV": 0.98, "magnetic_order": "ferromagnetic", "kind_of_order_is_decided_in_this_method": false}, "notes_on_the_results": {"notes": ["Both edges belong to the majority spin.", "The remaining notes are on the crystal's structure and ground state.", "The magnetic order is undecided, since the lowest states are too close to rank with confidence.", "The gap depends on the order: in r²SCAN+U+rVV10 and on the same k-points, another state, with opposed spins and no net moment, has a gap that is 0.08 eV wider."]}, "run_times": {"this_property": ["HSE06 single point with band energies, 2 runs (9 atoms, 45 k-points, spin-polarised): 17 s (bands at 1 k-point) and 47 s (bands at 4 k-points) on 16 vCPUs (Intel Xeon)."]}}